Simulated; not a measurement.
{"formula": "TlCeCu2F8", "space_group": "I422", "property": "effective masses", "method": {"name": "r²SCAN+U without spin–orbit coupling or phonons, as the bare bands' conductivity masses, averaged over each edge's carriers at 300 K", "program": "The DFT code and BoltzTraP2 26.3.1"}, "notes": ["A carrier's mass is the harmonic mean over directions.", "The distance to the next band is the least at one k-point, among the states within 0.1 eV of the edge.", "The masses are averaged over magnetic domains.", "A density-of-states mass is that of one band with both spins which would hold as many carriers.", "Spin–orbit coupling on its heavy atoms can change the masses markedly.", "The moments are held in their order, which a real crystal may have lost at 300 K. Another order, even of nearly the same energy, can halve or double a heavy mass.", "These masses can depend strongly on the U, and with the same U two codes differed by a quarter in one of our tests. Real carriers in such a crystal may hop as small polarons, which are left out.", "Coordinates of k are in the reciprocal axes of the conventional cell.", "The remaining notes are on the crystal's structure and ground state.", "r²SCAN+U can choose the wrong magnetic order, or give one to a crystal that really has none."], "caution": "Some of these results are doubtful; see the notes after them.", "structure": {"cell": {"a": 5.909, "c": 10.501}, "sites": [["Tl", "2a", 0, 0, 0], ["Ce", "2b", 0, 0, 0.5], ["Cu", "4d", 0, 0.5, 0.25], ["F", "16k", 0.1325, 0.3081, 0.6257]], "relaxed_in": "r²SCAN+U (U = 1 eV on Ce)", "starting_structure": "a calculated one, made by putting other elements into a structure from the Materials Project or the Crystallography Open Database and relaxing it with the learned potential PET-OMat"}, "values": {"electron_mass_mₑ": 6.8, "electron_masses_by_direction_mₑ": {"in the ab plane": 10, "along c": 4.2}, "electron_density_of_states_mass_mₑ": 4.9, "effective_density_of_conduction_states_at_300_K_per_cm3": 2.7e+20, "conduction_bottom_at": "zone-boundary point k = (0.5, 0.5, 0)", "distance_to_the_next_conduction_band_of_its_spin_eV": 0.04, "distance_to_the_conduction_bottom_of_the_other_spin_eV": 2.39, "hole_mass_mₑ": 18, "hole_masses_by_direction_mₑ": {"in the ab plane": 27, "along c": 11}, "hole_density_of_states_mass_mₑ": 11, "effective_density_of_valence_states_at_300_K_per_cm3": 9.1e+20, "valence_top_at": "near k = (0.19, 0.19, 0.64)", "distance_to_the_next_valence_band_of_its_spin_eV": 1.76, "distance_to_the_valence_top_of_the_other_spin_eV": 1.86}, "ground_state": {"method": "r²SCAN+U", "program": "dft", "energy_above_hull_meV_per_atom": 39, "magnetic_order": "ferrimagnetic", "kind_of_order_is_decided_in_this_method": false}, "notes_on_the_results": {"notes": ["HSE06 puts the valence top at zone-boundary point k = (0.5, 0, 0.5), so the holes' masses may differ from these.", "The gap of these bands, 0.13 eV, is well under HSE06's, 1.90, but HSE06 can overstate the gaps of such compounds, so either may be the nearer.", "The conduction band may be cerium's 4f, which r²SCAN misplaces.", "The remaining notes are on the crystal's structure and ground state.", "The magnetic order is undecided, since the lowest states are too close to rank with confidence.", "The gap depends on the order: in r²SCAN+U and on the same k-points, another state, with opposed spins and no net moment, has a gap that is 0.08 eV wider.", "An order of the f orbitals shifts atoms by up to 0.03 Å, which is averaged out in the structure that is given.", "The crystal has moments on Cu, which has no U, and in our tests on such compounds so narrow a gap in r²SCAN+U was typically a seventh of HSE06's."], "on_the_method": {"known_error": "We have no test on magnets or on bands as narrow as its electrons' and holes', whose masses depend strongly on the functional and the U, and whose real carriers often hop as small polarons."}}, "run_times": {"this_property": ["r²SCAN+U single point with band energies, 4 runs (12 atoms, 480 k-points, spin-polarised): from 70 s (bands at 88 k-points) to 1.7 min (bands at 320 k-points) on 16 vCPUs (AMD EPYC), summing to 6.1 min.", "BoltzTraP2, band interpolation and Boltzmann transport (12 atoms, 3 bands, 312 irreducible k-points): 4 s on 4 vCPUs (Intel Xeon).", "Together these used 98 vCPU-minutes."]}}